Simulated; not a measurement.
{"formula": "CrRhTe4", "space_group": "P2/m", "property": "altermagnetism and spin splitting", "method": {"name": "r²SCAN+rVV10", "program": "dft", "known_error": "Its classing of a given order agreed with a second analysis for all 137 antiferromagnets in our tests, so it is as sure as the calculated order and structure."}, "notes": ["The values leave out spin–orbit coupling.", "The remaining notes are on the crystal's structure and ground state.", "r²SCAN+rVV10 can give a metal moments that are too large, or that the real one lacks, and can choose the wrong order."], "values": {"is_altermagnet": false, "largest_spin_moment_within_a_sphere_μB": 3.02}, "structure": {"cell": {"a": 5.744, "b": 3.911, "c": 6.68, "beta": 90.39}, "sites": [["Cr", "1a", 0, 0, 0], ["Rh", "1f", 0, 0.5, 0.5], ["Te", "2m", 0.2512, 0, 0.6597], ["Te", "2n", 0.259, 0.5, 0.1706]], "relaxed_in": "r²SCAN+rVV10", "starting_structure": "a calculated one from the Alexandria database"}, "ground_state": {"method": "r²SCAN+rVV10", "program": "dft", "energy_above_hull_meV_per_atom": 58, "magnetic_order": "antiferromagnetic"}, "notes_on_the_results": {"notes": ["In the calculated order, spins are parallel out to 3.91 Å, and opposed in all of the Cr–Cr pairs at 5.74 Å and in none at 6.68 Å. The real crystal's pattern can be another.", "It isn't an altermagnet, since a translation takes one spin's atoms to the other's, which makes the two spins' bands the same at every k-point. None of the orders that were searched is one."]}}